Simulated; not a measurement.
{"formula": "Cs4PaNp3S12", "space_group": "Im-3m", "property": "plasma frequency and Fermi velocity", "method": {"name": "r²SCAN+rVV10", "program": "The DFT code and BoltzTraP2 26.3.1", "known_error": "In our tests on 28 metals, its plasma frequencies missed the measured ones by 13% in the median and were mostly too high, most of all in the magnets Fe and FeSn, at 1.7 and 2.6 times the measured."}, "notes": ["BoltzTraP2 interpolated the bands from 265 irreducible k-points. The sums over the Fermi surface are at 300 K, without spin–orbit coupling, averaged over magnetic domains. The plasma frequency is Drude's, unscreened. All electrons are taken to have one mean free path λ, which isn't calculated. Correlations that make electrons heavier are left out.", "In reality an actinide's 5f bands are much changed by spin–orbit coupling and by correlation, which are left out, so these figures are only a rough guide wherever those bands reach the Fermi level.", "These are the figures of the magnetic order that is given, and can change much with that order.", "The remaining notes are on the crystal's structure and ground state.", "Few compounds of Pa have been made, so a missing competing phase is likelier than usual.", "A partly filled 5f shell has several states in r²SCAN, and a calculation can end in one that is up to 0.1 eV per atom above the lowest, with another gap and another ranking of the magnetic orders.", "The ground state's moments on neptunium are the spins alone, without the orbital moments that spin–orbit coupling brings. The real moments on neptunium, and their order, may be quite different, or they may vanish.", "r²SCAN puts the filled 5f levels of protactinium and neptunium too high and the empty ones too low, which can close a gap, and then makes its magnetic order unreliable.", "r²SCAN+rVV10 can give a metal moments that are too large, or that the real one lacks, and can choose the wrong order."], "caution": "The crystal's structure or ground state is in some doubt; see the notes after the results.", "values": {"plasma_frequency_eV": 1.16, "rms_fermi_velocity_1e5_m_per_s": 2.64, "resistivity_times_mean_free_path_1e-16_ohm_m2": 97.7, "spin_polarisation_of_current_percent": 100}, "structure": {"cell": {"a": 10.454}, "sites": [["Cs", "8c", 0.25, 0.25, 0.25], ["Pa", "2a", 0, 0, 0], ["Np", "6b", 0, 0.5, 0.5], ["S", "12d", 0.25, 0, 0.5], ["S", "12e", 0.2507, 0, 0]], "relaxed_in": "r²SCAN+rVV10", "starting_structure": "a calculated one from the Alexandria database"}, "ground_state": {"method": "r²SCAN+rVV10", "program": "dft", "energy_above_hull_meV_per_atom": 56, "magnetic_order": "ferromagnetic"}, "notes_on_the_results": {"notes": ["The mean plasma frequency is 1.16 eV for the majority spin and 0.00 eV for the minority spin, which add in squares. In these sums the two spins have 0.21 and 0.00 states per eV and atom. With one relaxation time, the current's spin polarisation is 100%, in favour of the majority spin.", "The remaining notes are on the crystal's structure and ground state.", "A distortion to a lower symmetry shifts atoms by up to 0.06 Å, which is averaged out in the structure that is given.", "Spin–orbit coupling takes the ground state's density of states at the Fermi level from 0.21 to 0.30 per eV per atom."]}, "run_times": {"this_property": ["r²SCAN+rVV10 single point with band energies, 5 runs (20 atoms, 192 k-points, spin-polarised): from 2.9 min (bands at 18 k-points) to 7.4 min (bands at 320 k-points) on 16 vCPUs (Intel Xeon), summing to 26 min.", "BoltzTraP2, band interpolation and Boltzmann transport, 3 runs (20 atoms, 13 bands): from 3 s (18 irreducible k-points) to 4 s (265 irreducible k-points) on 4 vCPUs, summing to 10 s.", "Together these used 7.0 vCPU-hours."]}}